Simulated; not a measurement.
{"series": "Mo(CO)2*, on the clean faces of conductors", "what_changes": "the face", "about": "These values are gathered from the members' own records, and the series may have further members that aren't given here. A pair of members is compared in the methods that have both. The methods disagree on it if two put it in opposite orders, each by more than any stated margin, and it's otherwise too close to tell if one is within that margin. Signs are counted likewise. A percentage is null where the mean size is within the margin. Agreement between methods doesn't show that they're right.", "quantities": [{"quantity": "the energy of Mo(solid) + 2 CH4(g) + 2 H2O(g) → Mo(CO)2* + 6 H2(g), in eV", "methods_and_checks": ["Plane-wave PAW DFT. rev-vdW-DF2 made the structures and vibrations, from starts that learned potentials proposed, and r²SCAN+rVV10, optB88-vdW and RPBE are single points on those structures. optB88-vdW is close kin to rev-vdW-DF2, so their agreement shows little, and RPBE has no dispersion, so it binds large fragments too weakly. A star marks what is adsorbed. Each fragment is alone in its cell on a clean face, where a film that grows is crowded and rough. Energies are electronic, with no zero-point energy unless they say so. Against 9 binding energies of H, O and small molecules on Ru, Rh and Ir, derived from measurements, the mean absolute error was 0.33 eV (29% of the mean size) in rev-vdW-DF2, 0.49 (43%) in r²SCAN+rVV10, 0.33 (29%) in optB88-vdW and 0.29 (25%) in RPBE. In rev-vdW-DF2, all of them were too strong. RPBE's error is mostly that of NH₃ and two alkanes, which it binds too weakly or not at all. In rev-vdW-DF2, 7 differences between them of over 0.2 eV (0.61 on average) were 25% off, and 100% had the right sign. So rev-vdW-DF2 missed our pass mark (0.2 eV and 25%, with differences under 50% off and 85% right in sign). Trends between faces are barely tested. No measured case had a halogen, a precursor or a large ligand, or was on Mo or a compound. In all 26 whole reactions that were checked against tabulated enthalpies (of metal halides, carbonyls and RuO₄), all four methods put the way from the gaseous precursor to the film too far uphill, by a mean 1.6 to 1.9 eV a molecule (47% to 57% of the mean size). Their spread doesn't show this error, and how it's shared among the steps is unknown."], "members": [{"member": "Mo(110)", "rev-vdW-DF2": 1.98, "r²SCAN+rVV10": 2.27, "optB88-vdW": 1.87, "RPBE": 3.02}, {"member": "Mo(111)", "rev-vdW-DF2": 1.81, "r²SCAN+rVV10": 2.09, "optB88-vdW": 1.73, "RPBE": 2.94}, {"member": "Mo(321)", "rev-vdW-DF2": 1.08, "r²SCAN+rVV10": 1.25, "optB88-vdW": 1.07, "RPBE": 2.34}, {"member": "Mo₃Si(110)", "rev-vdW-DF2": 3.11, "r²SCAN+rVV10": 3.65, "optB88-vdW": 2.9, "RPBE": 3.64}, {"member": "hexagonal MoSi₂(10-11)", "note": "It moves an atom of the slab by 1.42 Å, so it doesn't simply lie on the face as that was cut.", "rev-vdW-DF2": 3.02, "r²SCAN+rVV10": 3.41, "optB88-vdW": 2.82, "RPBE": 3.72}, {"member": "tetragonal MoSi₂(110)", "rev-vdW-DF2": 2.93, "r²SCAN+rVV10": 3.44, "optB88-vdW": 2.76, "RPBE": 3.76}, {"member": "tetragonal MoSi₂(112)", "rev-vdW-DF2": 2.27, "r²SCAN+rVV10": 2.68, "optB88-vdW": 2.1, "RPBE": 2.71}, {"member": "β-Mo₂N(001)", "note": "It moves an atom of the slab by 1.56 Å, so it doesn't simply lie on the face as that was cut.", "rev-vdW-DF2": 2.51, "r²SCAN+rVV10": 2.87, "optB88-vdW": 2.38, "RPBE": 3.78}], "agreement": {"margin": 0.05, "all methods but RPBE": {"on_each_member's_sign": {"agree": 8, "disagree": 0}, "on_each_pair's_order": {"agree": 27, "disagree": 0, "too_close_to_tell": 1}}, "all methods": {"on_each_member's_sign": {"agree": 8, "disagree": 0}, "on_each_pair's_order": {"agree": 20, "disagree": 6, "too_close_to_tell": 2}}, "r²SCAN+rVV10 against rev-vdW-DF2": {"on_each_member's_sign": {"agree": 8, "disagree": 0}, "on_each_pair's_order": {"agree": 27, "disagree": 0, "too_close_to_tell": 1}, "mean_difference": 0.369, "mean_absolute_difference_as_percent_of_the_mean_size": 15.8, "mean_absolute_difference_in_changes_between_members_as_percent_of_their_mean_size": 17.7}, "optB88-vdW against rev-vdW-DF2": {"on_each_member's_sign": {"agree": 8, "disagree": 0}, "on_each_pair's_order": {"agree": 28, "disagree": 0}, "mean_difference": -0.135, "mean_absolute_difference_as_percent_of_the_mean_size": 5.8, "mean_absolute_difference_in_changes_between_members_as_percent_of_their_mean_size": 9.5}, "RPBE against rev-vdW-DF2": {"on_each_member's_sign": {"agree": 8, "disagree": 0}, "on_each_pair's_order": {"agree": 20, "disagree": 6, "too_close_to_tell": 2}, "mean_difference": 0.9, "mean_absolute_difference_as_percent_of_the_mean_size": 38.5, "mean_absolute_difference_in_changes_between_members_as_percent_of_their_mean_size": 46.9}}}]}